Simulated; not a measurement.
{"step": "Ir(MeCp)(cod)* → Ir(MeCp)* + cod*", "covered_by": "NH*, 14 in the cell, or 7.7 a nm²", "abbreviations": {"MeCp": "methylcyclopentadienyl, C6H7", "cod": "1,5-cyclooctadiene, C8H12"}, "face": "Ir(211)", "about": "Part of a network of reactions for the thermal atomic layer deposition of Ir on itself. The slab was cut from the crystal at rev-vdW-DF2's lattice (a = 3.859 Å), and is 8.5 Å thick, with its lowest 50% of atoms held. It has (111) terraces three atoms wide, between (100) steps. In rev-vdW-DF2's tests of this slab with Cl, CO and an adatom, a finer k-mesh than the energies' moved an energy of adsorption by up to 0.008 eV (0.4%), a wider cell (where the site was the same) by 0.009 eV (0.5%), and more held layers by 0.02 eV (1.2%), where the percentages are of those energies' mean size.", "method": "Plane-wave PAW DFT in our DFT code. rev-vdW-DF2 made the structures and vibrations, from starts that learned potentials proposed, and r²SCAN+rVV10, optB88-vdW and RPBE are single points on those structures. optB88-vdW is close kin to rev-vdW-DF2, so their agreement shows little. RPBE has no dispersion, so it binds large fragments too weakly, to the slab and to each other. A star marks what is adsorbed. Energies are electronic, with no zero-point energy unless they say so. PET-MAD ran with D3 dispersion. The slab is Ir120, with its lowest 60 atoms held, in a cell of 1.82 nm² by 30 Å, with a dipole correction. Its k-mesh is 2×2 shifted for structures and 2×2 shifted for energies, which are extrapolated from a Gaussian smearing of 0.2 eV. Each energy had a search for lower electronic states. rev-vdW-DF2's also tested for a magnet, and the other methods have spin only where it found one. In a bond or a structure the slab's atoms are marked (s) and the layer's (l), and z is from the slab's highest atom under the layer alone. Atoms count as bonded within 1.22 times the sum of their covalent radii plus 0.1 Å, and hollows of different stacking aren't told apart. Wavenumbers are with the slab held still, so by the reduced mass the stretch of a bond to one of its atoms is too low, by up to about half where that atom is much the lighter. The layer is held still too, so the stretch of a heavy atom's bond to one of its light atoms can be several times too low. The layer's copies are spectators, and whatever the equation names is added to them. Every structure has that same count, which stay whole on the slab but are arranged anew, and its energy is taken against the layer alone, as its own search arranged it, which needn't be the lowest way. What is added can squeeze the spectators into the rest of a small cell, which can cost more than on a wide face at this coverage. Only a metal atom that is added, bare or in a complex, may bond to spectators, and not if one of its ligands is their like. Any other bond to one counts as another species, and so as another step. Whether such a layer would form, or last at a process's temperature, isn't tested here. Each reactant and product is at its lowest found, in a cell of its own with the whole layer. But Ir(MeCp)(cod)* was sought by landing the free molecule, so a lower form may lie behind a barrier. A path may pass through such a form, and the values still count from the given one.", "the_layer_alone_in_rev-vdW-DF2": {"copies_by_their_bonds": {"N to 2 Ir": 7, "N to 3 Ir": 7}}, "search": "The learned potential PET-MAD began 32 scans, tried tops in 96 further arrangements of the spectators, and refined the lowest. DFT tried 2 of its lowest paths, and a lower one may exist. Moves between sites, of the spectators too, are taken to be faster than the step.", "known_errors": ["Against 15 barriers of small molecules on Ru, Rh, Ir and NiAl, derived from measurements (three are those of functionals that match molecular beams, one of them RPBE), the mean absolute error was 0.41 eV (46% of the mean size) in rev-vdW-DF2, 0.50 (55%) in r²SCAN+rVV10, 0.35 (39%) in optB88-vdW and 0.16 (18%) in RPBE. On average rev-vdW-DF2 put the 7 from the gas 0.56 eV (77%) too low, the 5 splittings on the surface 0.29 eV (31%) too low and the 3 recombinations 0.28 eV (22%) too high. In rev-vdW-DF2, 29 differences between them of over 0.2 eV (0.87 on average) were 58% off, and 86% had the right sign. So rev-vdW-DF2 missed our pass mark (0.2 eV and 25%, with differences under 50% off and 85% right in sign). RPBE met it. Trends between faces are barely tested. No measured case had a halogen, a precursor or a large ligand, or was on Mo or a silicide.", "In all 26 whole reactions that were checked against tabulated enthalpies (of metal halides, carbonyls and RuO₄), all four methods put the way from the gaseous precursor to the film too far uphill, by a mean 1.6 to 1.9 eV a molecule (47% to 57% of the mean size). Their spread doesn't show this error, and how it's shared among the steps is unknown.", "That check is of clean faces. Among spectators only two values were checked, water's binding among O on Ru and CO's barrier to burning among O on Rh (with 0.44 of a layer, against the measured 0.5), and the mean absolute error was 0.18 eV (20% of the mean size) in rev-vdW-DF2, 0.33 (37%) in r²SCAN+rVV10, 0.18 (21%) in optB88-vdW and 0.27 (30%) in RPBE. These are too few for a pass.", "A lower arrangement may exist. A fragment that is no step's reactant has seldom had such a start.", "Of 161 random states and tops on covered faces, a search twice as long from another seed found one lower by over 0.1 eV for 29 (18%), by 1.12 eV at most, and only a higher one for 25. It found one for 1 of the 2 that had none.", "In 14 random cases with no spin in the narrower cells, VASP's r²SCAN+rVV10 gave the saddles' heights over their two ends within 0.008 eV of this program's on average (1.0% of their mean size), and 0.04 eV at worst."], "outcome": "The top is a saddle that was converged on DFT's forces, with a negative curvature along its mode. DFT relaxations from its two sides gave the structures before and after it. Those could stop at 0.05 eV/Å, so either may be a shelf and no true minimum. It's the highest point of a path of several stages, not all of which DFT followed.", "top_above_the_reactants_eV": {"covered": {"rev-vdW-DF2": 1.6, "r²SCAN+rVV10": 1.53, "optB88-vdW": 1.46, "RPBE": 2.11, "range": "0.65 eV, 39% of their mean size (0.14 eV without RPBE)"}, "clean": {"rev-vdW-DF2": 0.78, "r²SCAN+rVV10": 0.72, "optB88-vdW": 0.82, "RPBE": 0.85}}, "top_above_the_free_molecule_eV": {"covered": {"rev-vdW-DF2": 0.59, "r²SCAN+rVV10": 0.26, "optB88-vdW": 0.2, "RPBE": 2.59, "range": "2.39 eV, 263% of their mean size (0.39 eV without RPBE)", "signs": "agree"}, "clean": {"rev-vdW-DF2": -3.58, "r²SCAN+rVV10": -4.35, "optB88-vdW": -3.43, "RPBE": -0.28}}, "rise_of_the_top_from_the_clean_face_eV": {"rev-vdW-DF2": 4.18, "r²SCAN+rVV10": 4.61, "optB88-vdW": 3.63, "RPBE": 2.87, "range": "1.74 eV, 46% of their mean size (0.98 eV without RPBE)", "signs": "agree"}, "rates": {"about": "By transition-state theory, at kT/h over the highest in free energy of the top and the two sides, with no tunnelling, diffusion or count of equivalent paths. Where two fragments meet, a constant is per site, and is to be multiplied by both coverages. The adsorbate's atoms vibrate harmonically on a rigid slab, with imaginary modes and those under 50 cm⁻¹ raised to that, which understates the entropy of what is loosely bound. They leave out the layer's own vibrations and the entropy of its arrangements. The products apart have no energy here, so no rise to them is counted.", "°C": [200, 300, 400], "forward": {"rev-vdW-DF2_zero_point_change_to_the_top_eV": -0.04, "rev-vdW-DF2_prefactor_over_the_top_at_300_°C_per_s": "2.1e+13", "log10_rate_constant_per_s": {"rev-vdW-DF2": [-3.4, -0.4, 1.7], "r²SCAN+rVV10": [-2.7, 0.2, 2.2], "optB88-vdW": [-1.9, 0.8, 2.8], "RPBE": [-8.8, -4.9, -2.1], "range": [6.9, 5.7, 4.9], "range_without_RPBE": [1.5, 1.2, 1.1]}}, "from_the_gas": {"about": "Of an ideal gas that is trapped at every collision, and then either leaves or takes this step, on 15 sites a nm². It assumes a free way to where the path begins, which may be a ready hole in the layer, so the real chance may be orders of magnitude lower.", "collisions_per_site_and_s_at_10_Pa": [4100.0, 3800.0, 3500.0], "log10_chance_per_collision_if_the_way_in_is_free": {"rev-vdW-DF2": [-11.2, -9.9, -8.9], "r²SCAN+rVV10": [-7.7, -7.0, -6.5], "optB88-vdW": [-7.0, -6.4, -6.0], "RPBE": [-32.5, -27.4, -23.9], "range": [25.5, 21.0, 17.9], "range_without_RPBE": [4.2, 3.5, 2.9]}}}, "in_rev-vdW-DF2": {"apart": {"Ir(MeCp)(cod)*": "it lies clear of the slab"}, "along_the_path": {"before": {"eV_against_the_top_on_the_structures_mesh": -0.67, "parting_Ir1–C27_Å": 2.15, "bonded": "Ir to 1 Ir; Ir to a spectator's N"}, "top": {"eV_against_the_top_on_the_structures_mesh": 0.0, "parting_Ir1–C27_Å": 2.83, "bonded": "Ir to 1 Ir; Ir to a spectator's N"}, "after": {"eV_against_the_top_on_the_structures_mesh": -1.39, "parting_Ir1–C27_Å": 4.12, "bonded": "Ir to 3 Ir; Ir to a spectator's N"}}, "at_the_top": {"bonds_to_the_slab_Å": {"Ir1–Ir(s)": [2.65]}, "own_bonds_Å": {"Ir1–C6": 2.27, "C2–C6": 1.5, "Ir1–C7": 2.23, "C6–C7": 1.45, "Ir1–C9": 2.23, "C7–C9": 1.43, "Ir1–C11": 2.12, "C9–C11": 1.44, "Ir1–C13": 2.18, "C6–C13": 1.43, "C11–C13": 1.45, "C15–C17": 1.34, "C17–C19": 1.51, "C19–C22": 1.54, "C22–C25": 1.49, "C25–C27": 1.36, "C27–C29": 1.51, "C15–C32": 1.5, "C29–C32": 1.54}, "bader_charge_e": 0.54, "bader_charges_e": {"Ir1": 0.55, "C2": 0.04, "C6": -0.08, "C7": -0.1, "C9": -0.08, "C11": -0.08, "C13": -0.09, "C15": -0.07, "C17": -0.06, "C19": 0.05, "C22": 0.02, "C25": -0.04, "C27": -0.07, "C29": 0.06, "C32": 0.04}, "work_function_eV": {"the_layer_alone": 3.64, "with_it": 3.18}, "wavenumbers_cm-1": "100i 37 42 50 51 70 79 85 103 110 124 143 157 172 212 234 257 278 294 301 328 334 351 379 459 531 537 551 609 612 661 698 709 771 782 799 799 839 840 873 878 883 905 909 948 959 987 988 1002 1006 1007 1018 1032 1044 1054 1097 1141 1174 1212 1214 1221 1243 1258 1266 1301 1311 1327 1338 1346 1351 1367 1371 1376 1396 1399 1407 1427 1428 1448 1457 1469 1604 1661 2810 2890 2894 2921 2924 2943 2947 2970 2977 2987 3001 3003 3006 3025 3044 3080 3122 3145 3166", "to_the_nearest_spectators_Å": ["Ir1–N(l) 2.00", "H12–H(l) 2.00", "H12–H(l) 2.03"], "structure_Å": "Ir1 0.00 0.00 2.65; C2 -2.34 2.01 4.10; H3 -1.56 2.71 4.44; H4 -3.12 1.99 4.89; H5 -2.82 2.43 3.20; C6 -1.81 0.64 3.86; C7 -0.88 -0.08 4.70; H8 -0.40 0.33 5.58; C9 -0.71 -1.41 4.21; H10 -0.12 -2.20 4.67; C11 -1.47 -1.50 2.99; H12 -1.58 -2.38 2.36; C13 -2.16 -0.24 2.79; H14 -2.82 -0.01 1.95; C15 4.07 -1.13 3.64; H16 4.22 -2.18 3.35; C17 4.92 -0.24 3.11; H18 5.69 -0.64 2.44; C19 4.97 1.25 3.28; H20 5.92 1.59 2.85; H21 4.99 1.55 4.34; C22 3.87 2.02 2.55; H23 3.82 1.68 1.49; H24 4.20 3.07 2.44; C25 2.49 2.07 3.11; H26 1.83 2.78 2.60; C27 1.94 1.41 4.16; H28 0.95 1.78 4.46; C29 2.59 0.45 5.13; H30 3.49 0.91 5.57; H31 1.90 0.31 5.98; C32 2.94 -0.96 4.62; H33 3.17 -1.59 5.49; H34 2.04 -1.39 4.16; Ir(s) 0.36 0.82 0.16; N(l) 1.41 -0.48 1.32; H(l) -2.86 -2.81 0.89; H(l) 0.03 -3.53 1.90"}}, "notes": ["Ir(MeCp)(cod)* is bound differently on the clean face (Ir to 4 Ir; C to 1 Ir (×6)), so the two faces' values are of unlike states.", "On the clean face, the Ir–C distance is already 2.60 Å in the minimum before the saddle, which is past what counts as a bond. ", "The two faces' tops are bound in unlike ways, so their difference includes a change of path.", "In RPBE the reactant lies above the free molecule at this structure, so barriers and rates from that state mean little there."], "notes_on_the_results": {"doubts": ["Ir(MeCp)(cod)* on the clean face has a ring that lies on the slab, and holds its Ir by only one carbon, so it's well on the way to splitting."]}, "run_times": ["a search for a fragment's layers with the learned potential PET-MAD (200 atoms): 4,865 s on 16 vCPUs (AMD EPYC).", "anneals by molecular dynamics, and relaxations with a learned potential, and not DFT (148 atoms): 34 s on one shared H100.", "relaxations with a learned potential, and not DFT (148 atoms): 1 s on one shared H100.", "rev-vdW-DF2 relaxation of a slab in our DFT code, 4 runs (148 atoms): 391 to 1,111 s each on 16 vCPUs (AMD EPYC, Intel Xeon).", "rev-vdW-DF2 single point on a slab in our DFT code, with a search for lower electronic states, 3 runs (148 atoms): 142 to 1,138 s each on 16 vCPUs (Intel Xeon).", "a search for a fragment's poses with the learned potential PET-MAD (154 atoms): 2,899 s on 16 vCPUs (Intel Xeon).", "a search for a step's saddles with the learned potential PET-MAD, 2 runs (154 to 182 atoms): 5,430 to 9,112 s each on 16 vCPUs (AMD EPYC).", "a search for a fragment's poses among spectators with the learned potential PET-MAD (182 atoms): 4,275 s on 16 vCPUs (Intel Xeon).", "rev-vdW-DF2 search for a saddle and its ends in our DFT code, with the learned potential PET-MAD choosing the steps (182 atoms): 5,715 s on 16 vCPUs (Intel Xeon).", "r²SCAN+rVV10 single point on a slab in our DFT code, with a search for lower electronic states, 2 runs (148 to 182 atoms): 290 to 815 s each on 16 vCPUs (AMD EPYC, Intel Xeon).", "optB88-vdW single point on a slab in our DFT code, with a search for lower electronic states, 2 runs (148 to 182 atoms): 116 to 159 s each on 16 vCPUs (AMD EPYC, Intel Xeon).", "RPBE single point on a slab in our DFT code, with a search for lower electronic states, 2 runs (148 to 182 atoms): 95 to 105 s each on 16 vCPUs (AMD EPYC, Intel Xeon).", "a run of our DFT code that needed more memory (182 atoms): 2,333 s on 16 vCPUs (Intel Xeon).", "rev-vdW-DF2 single point on a slab in our DFT code, with a search for lower electronic states (182 atoms): 408 s on 32 vCPUs (AMD EPYC).", "rev-vdW-DF2 force constants of an adsorbate by finite differences in our DFT code, 6 runs (182 atoms): 1,538 to 2,959 s each on 16 vCPUs (AMD EPYC, Intel Xeon)."]}